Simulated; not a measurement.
{"property": "core-level binding energies and their shifts (XPS)", "surface": "bare monoclinic HfO₂(001)", "species": "CoCp(CO)2 (dicarbonyl(cyclopentadienyl)cobalt), adsorbed whole. 1 of its O is bonded to 1 Hf of the surface; 1 of its O is bonded to 2 Hf of the surface; its Co is bonded to 2 Hf of the surface; 2 of its C are each bonded to 1 O of the surface. Within the slab 1 Hf–O bond opened and 2 Hf–O bonds formed.", "structure_from": "r²SCAN+rVV10 in our DFT code relaxed it, after a search with a learned potential. It's the lowest structure found in which the adsorbate stays whole, and its reactions, which may lead lower, weren't searched for. In that functional it lies at -2.58 eV from the clean slab and the free adsorbate.", "series": ["Core levels after adsorption of CoCp(CO)2 on monoclinic HfO₂(001), changing how the surface is ended"], "slab": "The slab was cut from the bulk crystal, with 4 trilayers, of which the lowest is held. Its back is bare and relaxed. Here its cell has 66 O, 32 Hf, Co, 7 C and 5 H in all, on 1.06 nm², which makes 0.95 of the added species per nm². The clean face is metastable, as a rearranged form of a slab of 96 atoms lies about 0.4 eV lower in r²SCAN+rVV10.", "definition": "A binding energy is the energy that takes one electron out of that atom's core shell, with the other electrons relaxed and the nuclei held, as in the main line of an X-ray photoelectron spectrum (XPS). It counts from the clean face's vacuum level, with the substrate's own lines held where they are on the clean face, as spectra are aligned in practice. A measured spectrum counts from the sample's Fermi level, and so lies several eV lower, so it's the distances between the lines here, the substrate's included, that compare with one. A shift is this line less the other, so that a positive one is a higher binding energy. Its initial-state part is the change in the depth of the shell's Kohn–Sham level without a hole, and its final-state part is the rest, which is negative where the hole is better screened. Satellites, multiplets and vibrations are left out.", "method": "Plane-wave PAW DFT in VASP 6.6.1, in r²SCAN, HSE06 and PBEsol, all on that one structure, with a cutoff of 450 eV, real-space projectors, Gaussian smearing of 0.05 eV, the Γ point, and the Coulomb kernel cut off across the vacuum. The PAW files are O, Hf_sv_GW, Co, C and H. Each energy is the difference of two self-consistent total energies, with and without the hole (ΔSCF). The hole is spherical and has no spin, and the rest of the core is frozen. The runs have no spin. The electron leaves the slab. Our own classical correction turns the thin slab, with a hole in every cell, into a thick solid with one hole. It treats the hole as a charge in a layered dielectric (after Komsa and Pasquarello, Phys. Rev. Lett. 110, 095505, 2013), whose permittivity is the slab's own answer to a field in r²SCAN. With a hole the bands' fillings are held, with few or no empty bands, so VASP's warnings of too few bands and of their order are expected. The energy is minimised until a step gains under 3 meV, or for at most 16 steps (twice, if those still gain over 30), in PBEsol from the ground state's orbitals, and then in each other functional from the last one's. That aims at the state which grows out of the ground state, though where the hole pulls an empty level down, electrons can drift into it. Charges are Bader's, from critic2, and count the hole's own. They're only a rough guide to a shift, since a hole makes its atom's basin swell, and the border between two atoms of one element moves easily. So a species' gain of Bader electrons overstates what the hole draws from the slab, most of all where its atom is bonded to the surface. A bond here is a distance within about 0.4 Å of the sum of two covalent radii.", "scale": "The calculation gives only differences, so each functional is made to match one measured line of each element, which no shift depends on: Co 2p3/2 at 778.06 eV from the Fermi level in CoTe₂ (as given by Shelke et al., 2025), with HSE06 made to match r²SCAN on CoCp(CO)2 gas instead; O 1s at 539.9 eV in H2O gas (as given by Ozaki et al., 2016); C 1s at 290.84 eV in CH4 gas (as given by Wang and Chong, 2025); Hf 4f7/2 at 14.2 eV from the Fermi level in hafnium (as given by the X-Ray Data Booklet), with HSE06 made to match r²SCAN on HfCl4 gas instead. ", "known_errors": "Our lab check was on OH, water and small molecules on oxides, half of them on TiO₂. r²SCAN missed 14 measured shifts between two lines of one element in one sample by 0.30 eV on average, or 11% of their mean size (HSE06 by 0.31 eV and PBEsol by 0.29 eV), and by 1.1 at most, and had the right sign in 14 of the 14 of 0.2 eV or more. It missed 4 distances between lines of unlike elements by 0.34 eV on average, or 0.16% (HSE06 by 0.26 eV and PBEsol by 0.53 eV), and by 0.5 at most. That met our own marks. It had no case like this one, with such a species on this sort of substrate, so these values' errors may be larger. A transition metal's own line in a compound is less sure: r²SCAN missed 6 measured shifts of Ti, Cr, Fe and Co between gases by 0.45 eV on average, or 18% (HSE06 by 0.30 eV). The scale of Co and Hf is set in a metallic crystal, and carries over to other materials less well. On such scales r²SCAN's binding energies of gases were off from measurements by -0.1 to +0.1 eV for Sn, -1.2 to -0.3 eV for Ti, -1.1 to -0.3 eV for Cr, +0.3 to +0.4 eV for Fe and +0.2 to +0.9 eV for Co (at most 0.3%), and no other element was tested. A distance between such a line and another element's has that error too, and shifts between like compounds should be surer. On the molecules by which we chose the PAW files, r²SCAN's shifts differed on average from those of all-electron PySCF, whose whole core relaxes, by 0.04 eV for Co (5%; 2 molecules; 0.17 eV in the final-state part alone), 0.03 eV for O (2%; 8 molecules; 0.05 eV in the final-state part alone), 0.05 eV for C (1%; 10 molecules; 0.03 eV in the final-state part alone) and 0.04 eV for Hf (2%; 3 molecules; 0.25 eV in the final-state part alone). In tests on a few insulators and semiconductors, a line moved by 0.03 eV on average and 0.16 at most with the holes twice as far apart, at the same coverage (21 holes, in PBEsol); by 0.03 eV on average and 0.10 at most with a thicker slab (9 holes, in PBEsol); by 0.01 eV on average and 0.08 at most with a finer k-mesh (15 holes, in PBEsol); by 0.03 eV on average and 0.13 at most with a cutoff of 600 eV and exact projectors (9 holes, in r²SCAN). Between our thin slabs of one compound, the distance of the substrate's own lines from each other varies by up to about 0.4 eV (0.7 in SrTiO₃). No shift of a surface species from a free molecule was checked against measurements, and such a one also has the error of the face's vacuum level. The lines are for this coverage, and include the field of the species in the other cells. In three PBEsol tests outside metals, a quarter of the coverage moved a line by 0.14 to 0.37 eV, or 14 to 27% of the species' change to the vacuum level. A line also depends on its structure: bonds 0.02 Å shorter moved one molecule's Hf 4f by 0.22 eV.", "not_calculated": "The lines of 4 further sorts of atom in or beside the species.", "substrate": {"about": "Its own lines are of a hole on one atom near the clean slab's middle, which is only 5 Å under its outermost atoms, moved by their initial-state shifts to the mean of that element's atoms there.", "binding_energy_eV": {"Hf 4f7/2": {"r²SCAN": 22.11, "HSE06": 22.1, "PBEsol": 21.76}, "O 1s": {"r²SCAN": 536.05, "HSE06": 536.04, "PBEsol": 536.18}}, "standard_deviation_of_those_atoms'_levels_in_r²SCAN_eV": {"Hf": 0.02, "O": 0.19}, "electronic_permittivity_in_the_slab's_middle_in_r²SCAN": 4.2, "change_of_the_vacuum_level_from_the_clean_face's_in_r²SCAN_eV": -0.47}, "lines": [{"line": "Co 2p3/2", "atom": "Co1", "which_is": "Co in CoCp(CO)2, bonded to 7 C, and to 2 Hf of the surface", "atoms_like_it_with_itself": 1, "bond_lengths_ang": {"C": "1.80 to 2.12", "surface Hf": [2.91, 3.1]}, "height_over_the_clean_face's_outermost_heavy_atom_ang": 1.1, "binding_energy_eV": {"r²SCAN": 785.17, "HSE06": 785.23, "PBEsol": 785.1}, "shifts": [{"from": "free CoCp(CO)2's Co bonded to 7 C", "eV": {"r²SCAN": -1.31, "HSE06": -1.24, "PBEsol": -1.33}, "initial-state_part_in_r²SCAN_eV": 0.34, "final-state_part_in_r²SCAN_eV": -1.65}], "in_r²SCAN": {"bader_charge_without_and_with_the_hole_e": [0.32, 0.25], "species'_gain_of_bader_electrons_with_the_hole": 0.4, "correction_for_the_hole's_images_already_included_eV": 3.17}}, {"line": "O 1s", "atom": "O2", "which_is": "O in CoCp(CO)2, bonded to C, and to 2 Hf of the surface", "atoms_like_it_with_itself": 1, "bond_lengths_ang": {"C": [1.31], "surface Hf": [2.23, 2.23]}, "height_over_the_clean_face's_outermost_heavy_atom_ang": 0.3, "binding_energy_eV": {"r²SCAN": 537.6, "HSE06": 537.62, "PBEsol": 537.69}, "shifts": [{"from": "the substrate's own line", "eV": {"r²SCAN": 1.55, "HSE06": 1.57, "PBEsol": 1.51}, "initial-state_part_in_r²SCAN_eV": 1.14, "final-state_part_in_r²SCAN_eV": 0.41}, {"from": "free CoCp(CO)2's O bonded to C", "eV": {"r²SCAN": -1.43, "HSE06": -1.5, "PBEsol": -1.4}, "initial-state_part_in_r²SCAN_eV": -0.01, "final-state_part_in_r²SCAN_eV": -1.42}], "in_r²SCAN": {"bader_charge_without_and_with_the_hole_e": [-1.27, -0.77], "species'_gain_of_bader_electrons_with_the_hole": 0.34, "correction_for_the_hole's_images_already_included_eV": 3.12}}, {"line": "C 1s", "atom": "C3", "which_is": "C in CoCp(CO)2, bonded to O and Co, and to O of the surface", "atoms_like_it_with_itself": 2, "bond_lengths_ang": {"O": [1.28], "Co": [1.85], "surface O": [1.34]}, "height_over_the_clean_face's_outermost_heavy_atom_ang": 0.5, "doubt": "Its energy was slow to settle, probably as electrons drifted into a level that the hole pulls down. So every functional's value may include some or all of that transfer, and a measured line may be split, or lie higher. ", "binding_energy_eV": {"r²SCAN": 292.68, "HSE06": 292.91, "PBEsol": 292.74}, "shifts": [{"from": "free CoCp(CO)2's C bonded to O and Co", "eV": {"r²SCAN": -0.15, "HSE06": -0.31, "PBEsol": -0.12}, "initial-state_part_in_r²SCAN_eV": 1.62, "final-state_part_in_r²SCAN_eV": -1.77}], "in_r²SCAN": {"bader_charge_without_and_with_the_hole_e": [1.19, 0.28], "species'_gain_of_bader_electrons_with_the_hole": 0.8, "range_of_the_like_atoms'_initial-state_shifts_from_this_one_eV": [0.0, 0.11], "correction_for_the_hole's_images_already_included_eV": 3.19}}, {"line": "O 1s", "atom": "O4", "which_is": "O in CoCp(CO)2, bonded to C, and to Hf of the surface", "atoms_like_it_with_itself": 1, "bond_lengths_ang": {"C": [1.28], "surface Hf": [2.06]}, "height_over_the_clean_face's_outermost_heavy_atom_ang": 0.4, "binding_energy_eV": {"r²SCAN": 537.11, "HSE06": 537.08, "PBEsol": 537.2}, "shifts": [{"from": "the substrate's own line", "eV": {"r²SCAN": 1.06, "HSE06": 1.03, "PBEsol": 1.02}, "initial-state_part_in_r²SCAN_eV": 0.58, "final-state_part_in_r²SCAN_eV": 0.48}, {"from": "free CoCp(CO)2's O bonded to C", "eV": {"r²SCAN": -1.91, "HSE06": -2.02, "PBEsol": -1.88}, "initial-state_part_in_r²SCAN_eV": -0.55, "final-state_part_in_r²SCAN_eV": -1.36}], "in_r²SCAN": {"bader_charge_without_and_with_the_hole_e": [-1.26, -0.75], "species'_gain_of_bader_electrons_with_the_hole": 0.33, "correction_for_the_hole's_images_already_included_eV": 3.15}}, {"line": "C 1s", "atom": "C5", "which_is": "C in CoCp(CO)2, bonded to H, 2 C and Co", "atoms_like_it_with_itself": 5, "bond_lengths_ang": {"H": [1.08], "C": [1.42, 1.43], "Co": [2.1]}, "height_over_the_clean_face's_outermost_heavy_atom_ang": 2.3, "binding_energy_eV": {"r²SCAN": 289.98, "HSE06": 290.02, "PBEsol": 290.09}, "shifts": [{"from": "free CoCp(CO)2's C bonded to H, 2 C and Co", "eV": {"r²SCAN": -0.92, "HSE06": -0.86, "PBEsol": -0.92}, "initial-state_part_in_r²SCAN_eV": 0.34, "final-state_part_in_r²SCAN_eV": -1.26}], "in_r²SCAN": {"bader_charge_without_and_with_the_hole_e": [-0.2, -1.26], "species'_gain_of_bader_electrons_with_the_hole": 0.28, "range_of_the_like_atoms'_initial-state_shifts_from_this_one_eV": [-0.18, 0.09], "correction_for_the_hole's_images_already_included_eV": 3.33}}, {"line": "Hf 4f7/2", "atom": "Hf6", "which_is": "surface Hf bonded to 4 O, and to 2 O of the species", "atoms_like_it_with_itself": 1, "bond_lengths_ang": {"O": [1.92, 2.0, 2.09, 2.33], "species O": [2.06, 2.23]}, "height_over_the_clean_face's_outermost_heavy_atom_ang": -0.8, "doubt": "Its energy was slow to settle, probably as electrons drifted into a level that the hole pulls down. So every functional's value may include some or all of that transfer, and a measured line may be split, or lie higher. ", "binding_energy_eV": {"r²SCAN": 22.0, "HSE06": 22.04, "PBEsol": 21.68}, "shifts": [{"from": "the substrate's own line", "eV": {"r²SCAN": -0.11, "HSE06": -0.07, "PBEsol": -0.07}, "initial-state_part_in_r²SCAN_eV": -0.22, "final-state_part_in_r²SCAN_eV": 0.11}], "in_r²SCAN": {"bader_charge_without_and_with_the_hole_e": [2.6, 2.73], "correction_for_the_hole's_images_already_included_eV": 3.02}}, {"line": "O 1s", "atom": "O7", "which_is": "surface O bonded to 2 Hf, and to C of the species", "atoms_like_it_with_itself": 2, "bond_lengths_ang": {"Hf": [2.15, 2.34], "species C": [1.34]}, "height_over_the_clean_face's_outermost_heavy_atom_ang": 0.2, "binding_energy_eV": {"r²SCAN": 537.33, "HSE06": 537.32, "PBEsol": 537.44}, "shifts": [{"from": "the substrate's own line", "eV": {"r²SCAN": 1.29, "HSE06": 1.27, "PBEsol": 1.26}, "initial-state_part_in_r²SCAN_eV": 1.02, "final-state_part_in_r²SCAN_eV": 0.27}], "in_r²SCAN": {"bader_charge_without_and_with_the_hole_e": [-1.26, -0.76], "range_of_the_like_atoms'_initial-state_shifts_from_this_one_eV": [0.0, 0.31], "correction_for_the_hole's_images_already_included_eV": 3.12}}, {"line": "Hf 4f7/2", "atom": "Hf8", "which_is": "surface Hf bonded to 6 O, and to O of the species", "atoms_like_it_with_itself": 1, "bond_lengths_ang": {"O": [1.93, 1.99, 2.07, 2.14, 2.35, 2.72], "species O": [2.23]}, "height_over_the_clean_face's_outermost_heavy_atom_ang": -1.2, "doubt": "Its energy was slow to settle, probably as electrons drifted into a level that the hole pulls down. So every functional's value may include some or all of that transfer, and a measured line may be split, or lie higher. ", "binding_energy_eV": {"r²SCAN": 22.0, "HSE06": 22.01, "PBEsol": 21.66}, "shifts": [{"from": "the substrate's own line", "eV": {"r²SCAN": -0.12, "HSE06": -0.1, "PBEsol": -0.1}, "initial-state_part_in_r²SCAN_eV": -0.19, "final-state_part_in_r²SCAN_eV": 0.07}], "in_r²SCAN": {"bader_charge_without_and_with_the_hole_e": [2.58, 2.71], "correction_for_the_hole's_images_already_included_eV": 2.99}}, {"line": "Hf 4f7/2", "atom": "Hf9", "which_is": "surface Hf bonded to 6 O, and to Co of the species", "atoms_like_it_with_itself": 1, "bond_lengths_ang": {"O": [1.97, 2.07, 2.15, 2.17, 2.17, 2.39], "species Co": [2.91]}, "height_over_the_clean_face's_outermost_heavy_atom_ang": -1.1, "binding_energy_eV": {"r²SCAN": 21.81, "HSE06": 21.78, "PBEsol": 21.53}, "shifts": [{"from": "the substrate's own line", "eV": {"r²SCAN": -0.3, "HSE06": -0.32, "PBEsol": -0.23}, "initial-state_part_in_r²SCAN_eV": -0.12, "final-state_part_in_r²SCAN_eV": -0.18}], "in_r²SCAN": {"bader_charge_without_and_with_the_hole_e": [2.52, 2.52], "correction_for_the_hole's_images_already_included_eV": 3.04}}], "agreement_of_the_functionals": {"shifts_whose_sign_they_agree_on": 9, "shifts_whose_sign_they_disagree_on": 0, "other_shifts_within_0.1_eV_of_zero_in_one_or_more": 2, "their_mean_span": "0.08 eV, or 9% of the shifts' mean size"}, "clean_face's_top_atoms'_binding_energies_in_r²SCAN_eV": ["O bonded to 2 Hf, 0.3 Å deep: 535.15", "Hf bonded to 5 O, 0.9 Å deep: 22.14", "Hf bonded to 6 O, 1.1 Å deep: 21.97", "O bonded to 3 Hf, 1.7 Å deep: 536.33", "O bonded to 4 Hf, 2.0 Å deep: 536.36", "O bonded to 4 Hf, 2.6 Å deep: 536.13"], "structure": {"about": "In Å, with z along the outward normal. The atoms with lines are numbered, and the rest of the species and the slab's nearest atoms follow.", "cell_ang": [[10.179, 0.0, 0.0], [0.0, 10.368, 0.0], [0.0, 0.0, 24.0]], "atoms": ["Co1 0.00 0.00 0.00", "O2 -2.29 1.42 -0.80", "C3 0.70 1.60 -0.61", "O4 0.06 2.70 -0.71", "C5 -0.38 -1.70 1.17", "Hf6 -1.53 3.19 -1.92", "O7 2.00 1.66 -0.97", "Hf8 -3.79 0.74 -2.31", "Hf9 1.81 -0.03 -2.27", "C 0.44 0.28 2.01", "C -0.73 -0.51 1.89", "C 1.01 -1.65 0.88", "C 1.52 -0.43 1.37", "H 0.51 1.25 2.48", "H -1.71 -0.25 2.24", "H -1.04 -2.54 0.98", "H 1.57 -2.40 0.35", "H 2.53 -0.08 1.27", "C -1.65 0.28 -0.65", "O -2.47 -0.73 -1.04", "O -2.68 4.45 -1.05", "O -5.05 1.91 -1.42", "O 2.94 -1.28 -1.24", "O -4.94 -0.78 -2.88", "O -0.17 4.38 -2.80", "O -4.49 1.41 -4.14", "O 0.30 -1.21 -3.07", "O -2.17 1.75 -3.29", "O 2.84 -1.15 -3.83", "O 3.05 1.42 -3.30", "O -2.58 4.24 -3.72", "Hf 3.56 3.05 -2.01", "O 0.59 1.27 -3.87", "O 0.18 -3.49 -1.35", "O -2.25 -1.03 -3.68", "Hf -1.05 -2.11 -2.02", "O 2.53 4.48 -1.10", "Hf -3.71 5.62 -2.29", "Hf -5.98 0.11 -4.70", "Hf 4.18 -2.35 -2.28", "Hf -3.21 2.71 -5.00", "Hf -0.97 5.22 -4.60", "Hf 1.37 5.57 -2.26"]}, "run_times": ["the ground state of a slab in VASP, in PBEsol and then r²SCAN and then HSE06, with its answer to a field (111 atoms): 2,565 s on 16 vCPUs (AMD EPYC).", "a core hole of a slab in VASP, in PBEsol and then r²SCAN and then HSE06, 9 runs (111 atoms): 1,053 to 2,736 s each on 16 vCPUs (AMD EPYC, Intel Xeon)."]}